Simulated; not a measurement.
{"formula": "NpCuAsH", "space_group": "P4/nmm", "property": "relaxed structure and formation energy", "method": {"name": "r²SCAN", "program": "dft", "known_error": "On compounds of Pa to Cm in our tests, with or without rVV10, it missed over 50 measured formation enthalpies by 0.07 to 0.08 eV per atom and 147 volumes by 2.2% on average."}, "notes": ["A learned potential took the relaxation's first steps, and DFT finished it. No distortion of lower symmetry was looked for, except any that an order of spins or orbitals brings, so the crystal may be unstable against one.", "The values with spin–orbit coupling rest on a further run, with no atom moved and the spins started along c. All the others leave it out. With Pa to Cm we haven't tested the coupling's effect on the formation energy against measurement, and it can differ much between functionals and between programs.", "The hull is built from a list of measured and predicted phases of these elements, in the same method. Most of those were relaxed by a learned potential and then loosely by DFT, which in a few left the potential's cell as it was.", "In our tests the cohesive energies of 22 transition metals missed by 0.4 eV per atom on average, and a compound carries its elements' errors in proportion.", "In our tests the cohesive energies of Th to Cm missed by up to 1 eV per atom.", "The formation energy leaves out zero-point energy, which matters with so much hydrogen.", "Our list of phases has no other structure of this formula, so none was compared.", "A partly filled 5f shell has several states in r²SCAN, and a calculation can end in one that is up to 0.1 eV per atom above the lowest, with another gap and another ranking of the magnetic orders. In our tests, r²SCAN's volumes for metals with moments on uranium, plutonium or americium ran from 6% too small to 15% too large.", "The moments on neptunium are the spins alone, without the orbital moment, which opposes the spin and is usually as large or larger. The real moments on neptunium, and their order, may be quite different, and in many such metals they vanish.", "Neptunium has no stable isotope, so this crystal is radioactive.", "r²SCAN can give a metal moments that are too large, or that the real one lacks, and can choose the wrong order."], "caution": "Some of these results are doubtful; see the notes after them.", "values": {"formation_energy_eV_per_atom": -0.733, "energy_above_hull_meV_per_atom": 0, "cohesive_energy_eV_per_atom": 4.1, "band_gap_eV": 0.0, "states_at_fermi_level_per_eV_per_atom": 0.04, "unenhanced_sommerfeld_coefficient_mJ_per_K2_per_mol_of_atoms": 0.11, "density_g_per_cm3": 10.38, "volume_Å3_per_atom": 15.07, "magnetic_order": "antiferromagnetic", "kind_of_order_is_decided_in_this_method": true, "net_moment_μB_per_formula_unit": 0.0, "formation_energy_with_spin_orbit_eV_per_atom": -0.679, "band_gap_with_spin_orbit_eV": 0.0, "states_at_fermi_level_with_spin_orbit_per_eV_per_atom": 0.11, "dimensions_of_bonding": 3, "is_polar": false, "nearest_neighbours_Å": {"Np–H": 2.34, "Cu–As": 2.49}, "neighbours": {"Np": "4 H at 2.34 Å, 4 As at 3.04 Å and 4 Cu at 3.24 Å [1 more As at 3.44 Å]", "Cu": "4 As at 2.49 Å, 4 Cu at 2.84 Å and 4 Np at 3.24 Å [CuAs₄ tetrahedron]", "As": "4 Cu at 2.49 Å and 4 Np at 3.04 Å", "H": "4 Np at 2.34 Å"}, "shortest_distances_of_other_pairs_Å": {"Np–Np": 3.71}, "lowest_mixture_of_other_formulas": [{"formula": "Np2As2H", "space_group": "Ibam", "share_of_atoms": 0.312, "formation_energy_eV_per_atom": -1.112, "structure_is_from": "OQMD"}, {"formula": "NpH3", "space_group": "Pm-3n", "share_of_atoms": 0.25, "formation_energy_eV_per_atom": -0.632, "structure_is_by_analogy": true}, {"formula": "NpCuAs2", "space_group": "P4/nmm", "share_of_atoms": 0.25, "formation_energy_eV_per_atom": -0.786, "structure_is_by_analogy": true}, {"formula": "Cu", "share_of_atoms": 0.188}], "energy_above_that_mixture_meV_per_atom": -31}, "structure": {"origin_choice": 2, "cell": {"a": 4.022, "c": 7.451}, "sites": [["Np", "2c", 0.25, 0.25, 0.3404], ["Cu", "2a", 0.75, 0.25, 0], ["As", "2c", 0.25, 0.25, 0.8021], ["H", "2b", 0.75, 0.25, 0.5]], "relaxed_in": "r²SCAN", "before_relaxation": {"source": "a calculated one from the Alexandria database", "left_out_as_compressed": true, "compared_with": "the relaxed cell, which is over 3% larger"}}, "notes_on_the_results": {"notes": ["The states at the Fermi level are averaged over about 0.1 eV. Its bands overlap so little that this average may be what gives it most of them, so they and the Sommerfeld coefficient are only rough.", "Through its 4 As and 4 H, Np shares faces with 4 Np, edges with 4 Np and 4 Cu, and corners with 4 Np and 8 Cu. Through its 4 As, Cu shares edges with 4 Np and 4 Cu, and corners with 8 Np and 4 Cu (Cu–As–Cu 107°).", "The formation energy is relative to α-Np, fcc Cu, black As (not its usual form) and H₂ molecules.", "In its magnetic order, a distortion strains the crystal by up to 0.6%, which is averaged out in the structure that is given.", "It has no gap, as the valence and conduction bands overlap, by at least 0.09 eV. DFT can miss strong correlation in the 5f bands of neptunium, so the real states at the Fermi level may be quite different.", "With spin–orbit coupling it has no gap, as the valence and conduction bands overlap by at least 0.42 eV. Without it there is none, as they overlap by at least 0.09 eV. The two overlaps come from different k-points, so a change in them needn't all be the coupling's.", "Its bands, in r²SCAN, touch or overlap only slightly, and that functional can close a real gap."]}, "run_times": {"relaxation_and_ground_state": ["The learned potential PET-OMat, first guess at the structure, which DFT may not use (8 atoms): 17 s on 4 vCPUs (Intel Xeon).", "r²SCAN single point, 8 runs (spin-polarised): from 22 s (8 atoms, 72 k-points) to 2.9 min (8 atoms, 810 k-points) on 4 vCPUs (Intel Xeon), summing to 12 min.", "r²SCAN single point, 7 runs (spin-polarised): from 24 s (16 atoms, 192 k-points, light settings) to 5.8 min (32 atoms, 250 k-points) on 16 vCPUs, summing to 20 min.", "r²SCAN relaxation, 4 runs (spin-polarised): from 2.6 min (8 atoms, 384 k-points, 10 steps) to 11 min (16 atoms, 500 k-points, 6 steps) on 16 vCPUs, summing to 26 min.", "r²SCAN single point with band energies, 3 runs (32 atoms, 250 k-points, spin-polarised): from 3.7 min (bands at 22 k-points) to 4.7 min (bands at 88 k-points) on 16 vCPUs, summing to 13 min.", "r²SCAN single point with density of states (32 atoms, 45 k-points, 360-point k-mesh for the density of states, spin-polarised): 85 s on 16 vCPUs (AMD EPYC).", "r²SCAN+SOC single point with density of states (32 atoms, 45 k-points, 360-point k-mesh for the density of states): 47 min on 16 vCPUs (Intel Xeon).", "r²SCAN+SOC single point with band energies (32 atoms, 45 k-points, bands at 12 k-points): 13 min on 16 vCPUs (AMD EPYC).", "Together these used 33 vCPU-hours."]}}